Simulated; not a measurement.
{"formula": "MnNiRh4Ga2", "space_group": "P4/mmm", "property": "electric field gradients and quadrupole couplings", "method": {"name": "r²SCAN", "program": "our DFT code", "known_error": "In our tests on 74 crystals, none a known magnet or with a U, 83 quadrupole couplings lay typically 10% from the measured ones, but small ones can be far off, and in four salts with nearly degenerate d orbitals Fe's Mössbauer splittings were mostly 1.6 to 3 times too large."}, "notes": ["The gradients are for atoms at rest. Vzz is the tensor's principal value of largest size. A coupling is the size of eQVzz/h, for the isotope's tabulated quadrupole moment Q (Stone, IAEA, INDC(NDS)-0833, 2021). A site's number counts its element's sites in the structure's order.", "The gradient at Ni is less sure than the known error says. In our repeats of gradients over 0.3 × 10²¹ V/m² that passed our other checks, our DFT code's and VASP's sizes differed by over a quarter at 17 of 48 sites of Ni and 12 of 44 of Ir, against 4% of all others.", "The gradients are those of the magnetic state, whose order, uneven filling of the orbitals or slight distortion can give a site a gradient or an asymmetry that the structure's symmetry forbids. Where it makes a site's atoms differ, the largest is given. An NQR line leaves out the hyperfine field of that order, which would split it.", "The remaining notes are on the crystal's structure and ground state.", "r²SCAN can give a metal moments that are too large, or that the real one lacks, and can choose the wrong order."], "caution": "Some of these results are doubtful; see the notes after them.", "structure": {"cell": {"a": 4.226, "c": 5.973}, "sites": [["Mn", "1a", 0, 0, 0], ["Ni", "1d", 0.5, 0.5, 0.5], ["Rh", "4i", 0, 0.5, 0.2563], ["Ga", "1b", 0, 0, 0.5], ["Ga", "1c", 0.5, 0.5, 0]], "relaxed_in": "r²SCAN", "starting_structure": "a calculated one from the Open Quantum Materials Database"}, "values": {"sites": {"Mn": {"Vzz_1e21_V_per_m2": -0.28, "asymmetry": 0.0, "isotope": "55Mn", "quadrupole_coupling_size_MHz": 2.25, "highest_NQR_line_MHz": 0.674}, "Ni": {"Vzz_1e21_V_per_m2": 0.65, "asymmetry": 0.0, "isotope": "61Ni", "quadrupole_coupling_size_MHz": 2.54, "highest_NQR_line_MHz": 1.27}, "Rh": {"Vzz_1e21_V_per_m2": -1.22, "asymmetry": 0.9}, "Ga1": {"Vzz_1e21_V_per_m2": -0.39, "asymmetry": 0.0, "Vzz_axis": "along c", "isotope": "69Ga", "quadrupole_coupling_size_MHz": 1.6, "highest_NQR_line_MHz": 0.799}, "Ga2": {"Vzz_1e21_V_per_m2": 0.62, "asymmetry": 0.0, "Vzz_axis": "along c", "isotope": "69Ga", "quadrupole_coupling_size_MHz": 2.58, "highest_NQR_line_MHz": 1.29}}}, "ground_state": {"method": "r²SCAN", "program": "our DFT code", "energy_above_hull_meV_per_atom": 0, "magnetic_order": "ferromagnetic"}, "notes_on_the_results": {"notes": ["By Löwdin's projections, Ga1's p orbital along the axis of Vzz holds 0.82 electrons, and the two across it 0.81 each on average; Ga2's p orbital along the axis of Vzz holds 0.81 electrons, and the two across it 0.83 each on average. These counts move charge from anions to cations, so they compare only between sites with like neighbours, and to about 0.03 electron. In our tests an imbalance of under 0.2 electron followed the gradient poorly.", "At Mn, Ni and Rh, a coarser mesh of k-points may change the gradient by up to a quarter, or by 0.04 × 10²¹ V/m² where it is small.", "Where the asymmetry is near 1, Vzz's sign and axis say little."]}, "run_times": {"this_property": ["Our DFT code, r²SCAN single point with electric field gradients, 2 runs (8 atoms, spin-polarised): 47 s (1,694 k-points) and 64 s (3,600 k-points) on 16 vCPUs (AMD EPYC).", "Our DFT code, r²SCAN single point (8 atoms, 810 k-points, spin-polarised): 79 s on 4 vCPUs (AMD EPYC).", "Together these used 35 vCPU-minutes."]}}